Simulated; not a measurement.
{"formula": "BiPS4", "space_group": "Ibca", "property": "the gap in a hybrid that is tuned to an exact condition in this crystal", "method": {"name": "an optimally tuned hybrid, starting from the crystal as relaxed in r²SCAN+rVV10", "program": "Our DFT code; Quantum ESPRESSO 7.5 and the patched development version 8.0dev_s227 for the tuning; Wannier90 4.0.3", "run_in": "an optimally tuned hybrid with spin–orbit coupling", "in_general": "It is a PBE-based variant of Wing et al.'s hybrid (arXiv:2012.03278). Exact exchange has a share 1/ε∞ at long range. At short range it is tuned until removing an electron from a valence Wannier function costs its level's depth. Elements beyond Ni bring spin–orbit coupling. On 16 simple solids' measured cells, ours missed measured gaps by 0.13 eV on average, 0.4 at worst, allowing for omitted zero-point motion. Quantum ESPRESSO gives the energies, Wannier90 the function, pydefect the images' term and our DFT code the bands. Our own scripts find the share and the function's level and spread, and take spin–orbit coupling and off-mesh edges from a simpler hybrid.", "caveats": ["With r²SCAN's permittivity in place of a hybrid's, this version's gaps lay 0.1 eV under the published method's on average in 16 solids, and 0.3 eV under at most."]}, "notes": ["The crystal as relaxed in r²SCAN+rVV10 was calculated, with no atom moved, in a hybrid based on PBE whose share of exact exchange changes smoothly with the distance between electrons, from one value to another, and is half-way at 1.3 Å. That distance, set by a range parameter of 0.2 per bohr, is held fixed. Quantum ESPRESSO and Wannier90 tuned the share, and our DFT code gave the bands.", "None of the solids behind this hybrid's stated error has an element beyond Ba, so its error here may be larger."], "values": {"band_gap_by_the_optimally_tuned_hybrid_in_eV": 2.09, "excess_of_the_least_direct_gap_over_the_band_gap_by_the_optimally_tuned_hybrid_in_eV": 0, "tuned_share_of_exact_exchange_at_short_range_in_%": 25.4, "spread_of_the_Wannier_function_that_it's_tuned_on_in_Å²": 2.43}, "structure": {"cell": {"a": 11.058, "b": 10.6, "c": 19.535}, "sites": [["Bi", "8e", 0, 0.25, 0.1059], ["Bi", "8e", 0, 0.25, 0.3624], ["P", "8c", 0.0366, 0, 0.25], ["P", "8d", 0.25, 0.2814, 0], ["S", "16f", 0.0707, 0.0046, 0.6646], ["S", "16f", 0.0958, 0.1108, 0.4964], ["S", "16f", 0.1409, 0.1584, 0.2578], ["S", "16f", 0.2404, 0.1738, 0.0864]], "relaxed_in": "r²SCAN+rVV10", "starting_structure": "a measured one from the Crystallography Open Database"}, "notes_on_the_results": {"notes": ["At long range the share is 13.3%, the inverse of the electronic permittivity, which by perturbation theory in r²SCAN is 7.49, the mean of the principal values 7.41, 7.46 and 7.60.", "The share at short range was tuned on a Wannier function of the topmost isolated valence bands (11 per formula unit). Of the functions nearest to S, which make up 98% of the levels near the valence top, it had the highest mean level in a first trial. Its centre is at S, and its spread is 2.43 Å².", "In exact theory, taking an electron out of the highest filled level costs just that level's depth. A solid's bands are too spread out to show whether a hybrid obeys this, so it is asked of the function. In a cell of 48 atoms, with 0.26 eV added for the hole's periodic images, taking the electron out cost 0.01 eV more than the depth at a share of 25%, and 0.08 eV less than the depth at a share of 29%. A straight line through those gives the tuned share, 25.4%. An error of a tenth in the images' term would move that by 1.2 points.", "Band gap in the tuned hybrid, with spin–orbit coupling: 2.09 eV, direct, at the zone-boundary point k = (0, 0, 1). Without the coupling the band gap is 2.50 eV. Here k is in the reciprocal axes of the conventional cell."]}, "run_times": {"this_calculation": ["Our DFT code, r²SCAN DFPT permittivity and Born charges with their ground state (48 atoms, 16 k-points, further k-points of its own for the field's response): 1.9 min on 16 vCPUs (AMD EPYC).", "pydefect, image-charge correction: 1 s on 4 vCPUs (Intel Xeon).", "Our DFT code, PBE-based global hybrid single point with band energies (48 atoms, 9 k-points, bands at 6 k-points): 6.8 min on 32 vCPUs (Intel Xeon).", "Our DFT code, range-separated hybrid single point (48 atoms, 9 k-points): 2.0 min on 32 vCPUs (AMD EPYC).", "Our DFT code, r²SCAN+SOC single point with band energies (48 atoms, 9 k-points, with a search for the band edges over many further k-points): 89 s on 16 vCPUs (AMD EPYC).", "Our DFT code, PBE-based global hybrid+SOC single point with band energies (48 atoms, 9 k-points, bands at 2 k-points): 89 min on 32 vCPUs (AMD EPYC)."]}}